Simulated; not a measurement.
{"formula": "Ag3BiF7", "space_group": "Cm", "property": "electronic permittivity and Born charges", "method": {"name": "HSE06 perturbation theory, with the ions held, on the structure from r²SCAN, in its magnetic order", "program": "dft", "known_error": "In our tests of HSE06 on 15 magnetic insulators, beside four in which it gave no value or didn't finish, the electronic permittivity was typically 6% from the measured one, and no crystal's mean error was much over 10%, except in two compounds of Eu, whose values were 20 and 51% too high, but no tested crystal had a moment on a 4d or 5d metal."}, "notes": ["The indices and the reflectance, at normal incidence, hold well below the gap and above the vibrations, and the polarisability is by Clausius and Mossotti's relation. A single permittivity is a mean over directions, and the single index and the reflectance follow from the mean electronic permittivity. The principal indices are listed lowest first, and the birefringence is their spread.", "Tensors have x along a and y in the plane of a and b, and a Born tensor is that of the atom at its site's listed position, with a row for each direction of the field. An element's sites are numbered in the structure's order.", "The structure's stability wasn't tested in HSE06.", "The values leave out spin–orbit coupling.", "The remaining notes are on the crystal's structure and ground state.", "r²SCAN can choose the wrong magnetic order, or give one to a crystal that really has none."], "caution": "Some of these results are doubtful; see the notes after them.", "structure": {"cell": {"a": 7.962, "b": 7.844, "c": 6.838, "beta": 126.21}, "sites": [["Ag", "2a", 0, 0, 0], ["Ag", "4b", 0.0131, 0.2405, 0.5023], ["Bi", "2a", 0.5306, 0, 0.9719], ["F", "2a", 0.2182, 0, 0.8634], ["F", "2a", 0.5811, 0, 0.6328], ["F", "2a", 0.9181, 0, 0.2888], ["F", "4b", 0.0873, 0.2947, 0.2296], ["F", "4b", 0.4001, 0.2482, 0.7408]], "relaxed_in": "r²SCAN", "starting_structure": "a calculated one from the Alexandria database"}, "values": {"electronic_permittivity": 5.37, "refractive_index": 2.32, "principal_refractive_indices": [1.673, 1.82, 3.163], "birefringence": 1.49, "reflectance_below_the_gap": 0.158, "electronic_polarisability_Å3_per_formula_unit": 24.4, "electronic_permittivity_tensor": [[3.0, 0, -0.25], [0, 10.0, 0], [-0.25, 0, 3.12]], "born_charges_e": [{"site": "Ag1", "mean": 1.5, "tensor": [[1.33, 0, -0.3], [0, 1.93, 0], [-0.21, 0, 1.23]]}, {"site": "Ag2", "mean": 1.35, "tensor": [[1.86, -0.03, -0.25], [-0.44, 0.28, 0.58], [-0.32, 0.42, 1.91]]}, {"site": "Bi", "mean": 3.54, "tensor": [[3.67, 0, -0.15], [0, 2.44, 0], [0.06, 0, 4.52]]}, {"site": "F1", "mean": -1.45, "tensor": [[-2.16, 0, -0.31], [0, -1.32, 0], [-0.33, 0, -0.88]]}, {"site": "F2", "mean": 1.16, "tensor": [[-0.92, 0, 0.35], [0, 5.71, 0], [0.32, 0, -1.29]]}, {"site": "F3", "mean": -2.99, "tensor": [[-1.11, 0, -0.29], [0, -6.37, 0], [-0.3, 0, -1.49]]}, {"site": "F4", "mean": -1.13, "tensor": [[-1.06, -0.38, 0.39], [1.92, -0.77, -0.83], [0.47, 0.73, -1.56]]}, {"site": "F5", "mean": -1.1, "tensor": [[-1.19, -0.09, 0.21], [2.46, -0.7, -0.7], [0.09, 0.49, -1.39]]}]}, "ground_state": {"method": "r²SCAN", "program": "dft", "energy_above_hull_meV_per_atom": 39, "magnetic_order": "antiferromagnetic", "kind_of_order_is_decided_in_this_method": false}, "notes_on_the_results": {"notes": ["The field's first k-mesh was too coarse, so HSE06's response is from a finer one.", "Where the gap without exact exchange is narrow or closed, as it is here, HSE06's electronic permittivity can be far off. In our test on PbS, as HSE06 relaxed it, it was 24% too low.", "In HSE06, a Born charge on F is over +5 e in one direction, as in very few of our runs. So the electrons may be near an instability, and these values far off.", "The remaining notes are on the crystal's structure and ground state.", "The magnetic order is undecided, since the lowest states are too close to rank with confidence.", "The gap depends on the order: in r²SCAN and on the same k-points, another state, with a net moment of 1.0 μB per formula unit, has a gap that is 0.18 eV narrower.", "Without a U, the gap in r²SCAN of a compound with moments on an open d shell can be several times too narrow."]}, "run_times": {"this_property": ["HSE06 single point (22 atoms, 30 k-points, spin-polarised): 1.7 min on 16 vCPUs (Intel Xeon).", "HSE06 DFPT permittivity and Born charges with their ground state, 2 runs (22 atoms, spin-polarised): 56 min (30 k-points) and 4.5 h (128 k-points) on 32 vCPUs (Intel Xeon).", "PBEsol+U single point, 4 runs (22 atoms, spin-polarised): from 16 s (16 k-points, light settings) to 24 s (30 k-points) on 4 vCPUs, summing to 84 s.", "PBEsol+U single point (22 atoms, 120 k-points, spin-polarised): 39 s on 16 vCPUs (Intel Xeon).", "PBEsol+U search for the lowest filling of the orbitals, 2 runs (22 atoms, 8 k-points, spin-polarised, light settings): 24 to 28 s each on 4 vCPUs.", "PBEsol+U single point with band energies, 2 runs (22 atoms, 120 k-points, spin-polarised): 36 s (bands at 10 k-points) and 80 s (bands at 134 k-points) on 16 vCPUs (Intel Xeon).", "Together these used 176 vCPU-hours."]}}